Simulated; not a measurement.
{"formula": "Ca2PtGe2", "space_group": "P4/mbm", "property": "relaxed structure and formation energy", "method": {"name": "r²SCAN", "program": "our DFT code", "known_error": "On alloys and other crystals with few anions or none in our tests, it missed measured formation enthalpies by 0.05 eV per atom and volumes by 1.5% on average. Its competing phases and elements may have used any of our builds. Put on one zero, their energies agreed within 0.13 meV per atom in nine of ten, but about one magnetic run in fifty ended in another state."}, "notes": ["A learned potential took the relaxation's first steps, and DFT finished it. No distortion of lower symmetry was looked for, except any that an order of spins or orbitals brings, so the crystal may be unstable against one.", "The values with spin–orbit coupling rest on a further run, with no atom moved. All the others leave it out. In our tests on six compounds, our DFT code and VASP differed by 0.01 eV per atom on average in the coupling's effect on the formation energy.", "The hull is built from a list of measured and predicted phases of these elements, in the same method. Most of those were relaxed by a learned potential and then loosely by DFT, which in a few left the potential's cell as it was.", "In our tests the cohesive energies of 22 transition metals missed by 0.4 eV per atom on average, and a compound carries its elements' errors in proportion.", "The states at the Fermi level are averaged over about 0.1 eV.", "The formation energy is relative to fcc Ca, fcc Pt and diamond Ge."], "values": {"formation_energy_eV_per_atom": -0.838, "energy_above_hull_meV_per_atom": 63, "cohesive_energy_eV_per_atom": 4.36, "band_gap_eV": 0.0, "states_at_fermi_level_per_eV_per_atom": 0.23, "unenhanced_sommerfeld_coefficient_mJ_per_K2_per_mol_of_atoms": 0.55, "density_g_per_cm3": 6.71, "volume_Å3_per_atom": 20.82, "magnetic_order": "none", "formation_energy_with_spin_orbit_eV_per_atom": -0.826, "band_gap_with_spin_orbit_eV": 0.0, "states_at_fermi_level_with_spin_orbit_per_eV_per_atom": 0.25, "dimensions_of_bonding": 3, "is_polar": false, "nearest_neighbours_Å": {"Ge–Ge": 2.59, "Pt–Ge": 2.6, "Ca–Ge": 2.95}, "neighbours": {"Ca": "6 Ge (2 at 2.95 and 4 at 3.11 Å), 5 Ca (1 at 3.25 and 4 at 3.52 Å) and 4 Pt at 3.40 Å", "Pt": "4 Ge at 2.60 Å and 8 Ca at 3.40 Å", "Ge": "1 Ge at 2.59 Å, 2 Pt at 2.60 Å and 6 Ca (2 at 2.95 and 4 at 3.11 Å)"}, "lowest_mixture_of_other_formulas": [{"formula": "Ca3PtGe3", "space_group": "C2/m", "share_of_atoms": 0.7, "formation_energy_eV_per_atom": -0.868, "structure_is_by_analogy": true}, {"formula": "CaPtGe", "space_group": "Pnma", "share_of_atoms": 0.3, "formation_energy_eV_per_atom": -0.979, "structure_is_from": "the Materials Project"}], "energy_above_that_mixture_meV_per_atom": 63}, "structure": {"cell": {"a": 6.707, "c": 4.628}, "sites": [["Ca", "4g", 0.1714, 0.6714, 0], ["Pt", "2b", 0, 0, 0.5], ["Ge", "4h", 0.3635, 0.8635, 0.5]], "relaxed_in": "r²SCAN", "before_relaxation": {"source": "a calculated one from the Alexandria database", "space_group": "P4/mbm", "cell": {"a": 6.755, "c": 4.661}, "sites": [["Ca", "4g", 0.1715, 0.6715, 0], ["Pt", "2b", 0, 0, 0.5], ["Ge", "4h", 0.363, 0.863, 0.5]]}}, "notes_on_the_results": {"notes": ["Another structure of this formula, one from OQMD in space group C2/m, lies 62 meV per atom below the crystal. That structure has a formation energy of −0.900 eV per atom and 21.7 Å³ per atom, and is listed with 10 atoms in its primitive cell. On its own mesh of k-points, that structure's gap is zero in r²SCAN.", "No moments survive from a start with parallel spins.", "Its electrons could fill whole bands, but these overlap the next by at least 1.29 eV."]}, "run_times": {"relaxation_and_ground_state": ["The learned potential PET-MAD, first guess at the structure, which DFT may not use (10 atoms): 15 s on 4 vCPUs (Intel Xeon).", "Our DFT code, r²SCAN single point, 4 runs (10 atoms): from 7 s (160 k-points, light settings) to 19 s (432 k-points) on 4 vCPUs (Intel Xeon), summing to 49 s.", "Our DFT code, r²SCAN relaxation (10 atoms, 180 k-points, 5 steps): 21 s on 4 vCPUs (Intel Xeon).", "Our DFT code, r²SCAN single point with band energies (10 atoms, 216 k-points, bands at 128 k-points): 17 s on 16 vCPUs (Intel Xeon).", "Our DFT code, r²SCAN single point with density of states (10 atoms, 108 k-points, 864-point k-mesh for the density of states): 32 s on 4 vCPUs (Intel Xeon).", "Our DFT code, r²SCAN+SOC single point with density of states (10 atoms, 108 k-points, 864-point k-mesh for the density of states): 35 s on 16 vCPUs (Intel Xeon).", "Together these used 22 vCPU-minutes."]}}